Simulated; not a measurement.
{"formula": "RbCrSe2", "space_group": "R3m", "property": "band gap", "method": {"name": "HSE06, without phonons or spin–orbit coupling", "program": "dft", "known_error": "In our tests on 44 magnetic insulators of 3d metals, HSE06 missed the measured gap, mostly an edge of absorption, by 0.7 eV on average, and was usually too wide."}, "notes": ["The least direct gap is taken within one spin.", "HSE06's band edges were sought on its k-mesh, at points where the ground state's bands lie at or near their edges, and where its own levels pointed to a narrower gap. So a place that symmetry doesn't fix is usually taken from those bands, and is only rough.", "HSE06 can open a false gap in a magnetic chalcogenide, pnictide or intermetallic compound of V, Cr, Fe, Co or Ni that is really a metal, or make a real gap far too wide: in one of our tests three times the measured one.", "Coordinates of k are in the reciprocal axes of the conventional cell.", "The remaining notes are on the crystal's structure and ground state.", "r²SCAN can choose the wrong magnetic order, or give one to a crystal that really has none."], "caution": "The crystal's structure or ground state is in some doubt; see the notes after the results.", "structure": {"cell": {"a": 3.85, "c": 23.262}, "sites": [["Rb", "3a", 0, 0, 0], ["Cr", "3a", 0, 0, 0.1682], ["Se", "3a", 0, 0, 0.5586], ["Se", "3a", 0, 0, 0.7773]], "relaxed_in": "r²SCAN", "starting_structure": "a calculated one from the Materials Project"}, "values": {"band_gap_eV": 1.63, "gap_type": "indirect", "valence_top_at": "zone-boundary point k = (0, 0, 1.5)", "conduction_bottom_at": "near k = (0, 0.24, 1)", "least_direct_gap_eV": 2.14, "least_direct_gap_at": "near k = (0, 0.2, 0.93)"}, "ground_state": {"method": "r²SCAN", "program": "dft", "energy_above_hull_meV_per_atom": 0, "band_gap_eV": 1.27, "magnetic_order": "ferromagnetic", "kind_of_order_is_decided_in_this_method": false}, "notes_on_the_results": {"notes": ["Both edges belong to the majority spin.", "The remaining notes are on the crystal's structure and ground state.", "The magnetic order is undecided, since the lowest states are too close to rank with confidence.", "The gap depends on the order: in r²SCAN and on the same k-points, another state, with opposed spins and no net moment, has a gap that is 0.14 eV wider."]}, "run_times": {"this_property": ["HSE06 single point with band energies (4 atoms, 81 k-points, bands at 4 k-points, spin-polarised): 20 s on 16 vCPUs (AMD EPYC).", "PBEsol+U single point (4 atoms, 32 k-points, spin-polarised): 3 s on 4 vCPUs (Intel Xeon 6975P-C).", "HSE06 single point (4 atoms, 81 k-points, spin-polarised): 12 s on 16 vCPUs (AMD EPYC).", "Together these used 8.7 vCPU-minutes."]}}